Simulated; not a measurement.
{"formula": "Zr4Zn3Al", "space_group": "P4/mmm", "property": "Bader charges", "method": {"name": "r²SCAN, with Bader's analysis of the density", "program": "our DFT code", "known_error": "In our tests on over 100 crystals, our DFT code's and VASP's mean charges of an element differed by 0.01 e in the median, and by about 0.3 e at most, in perchlorates, where our DFT code's match a calculation with all the electrons."}, "notes": ["Sites are numbered by element in the order of the structure's list, and are given only where an element's atoms differ by 0.05 e or more.", "A Bader charge is not an oxidation state: in a salt it's usually smaller, and in an alloy it also counts how the atoms share the space.", "Our own script averages the atoms' charges, and gives any maximum of the density on a bond between two like atoms of a non-metal or metalloid to those atoms.", "Electrons between the atoms, as in an electride, count as an atom's unless the density has a maximum there."], "values": {"mean_charges_e": {"Zr": 0.98, "Zn": -1.03, "Al": -0.83}, "charges_of_unlike_sites_e": {"Zr1": 1.06, "Zr2": 0.91}, "mean_basin_volumes_Å3": {"Zr": 17.0, "Zn": 19.7, "Al": 21.0}}, "structure": {"cell": {"a": 3.116, "c": 15.274}, "sites": [["Zr", "2g", 0, 0, 0.1232], ["Zr", "2g", 0, 0, 0.3701], ["Zn", "1c", 0.5, 0.5, 0], ["Zn", "2h", 0.5, 0.5, 0.2452], ["Al", "1d", 0.5, 0.5, 0.5]], "relaxed_in": "r²SCAN", "starting_structure": "a calculated one from the Alexandria database"}, "ground_state": {"method": "r²SCAN", "program": "our DFT code", "energy_above_hull_meV_per_atom": 46, "magnetic_order": "none"}, "run_times": {"this_property": ["Our DFT code, r²SCAN single point with Bader charges (8 atoms, 576 k-points): 21 s on 4 vCPUs (AMD EPYC)."]}}